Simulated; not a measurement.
{"formula": "HoPd2Si2", "space_group": "I4/mmm", "property": "relaxed structure and formation energy", "method": {"name": "r²SCAN", "program": "our DFT code", "known_error": "On compounds of trivalent lanthanides with 4f in the core in our tests, it missed measured volumes by 1.5% and five formation enthalpies by 0.1 eV per atom on average. Its competing phases and elements may have used one too. Put on one zero, their energies agreed within 0.13 meV per atom in nine of ten, but about one magnetic run in fifty ended in another state."}, "notes": ["A learned potential took the relaxation's first steps, and DFT finished it. No distortion of lower symmetry was looked for, except any that an order of spins or orbitals brings, so the crystal may be unstable against one.", "The hull is built from a list of measured and predicted phases of these elements, in the same method. Most of those were relaxed by a learned potential and then loosely by DFT, which in a few left the potential's cell as it was.", "The states at the Fermi level are averaged over about 0.1 eV.", "Ho is calculated as trivalent, with its 4f electrons held in the core, so their moment and levels are left out. Its PAW file is pslibrary's, regenerated with an added f projector that was set by agreement with VASP."], "values": {"formation_energy_eV_per_atom": -0.971, "energy_above_hull_meV_per_atom": 0, "band_gap_eV": 0.0, "states_at_fermi_level_per_eV_per_atom": 0.42, "unenhanced_sommerfeld_coefficient_mJ_per_K2_per_mol_of_atoms": 0.99, "density_g_per_cm3": 8.58, "volume_Å3_per_atom": 16.79, "magnetic_order_without_4f_moments": "none", "dimensions_of_bonding": 3, "is_polar": false, "nearest_neighbours_Å": {"Si–Si": 2.31, "Pd–Si": 2.45, "Ho–Si": 3.13}, "neighbours": {"Ho": "8 Si at 3.13 Å and 8 Pd at 3.22 Å", "Pd": "4 Si at 2.45 Å, 4 Pd at 2.91 Å and 4 Ho at 3.22 Å", "Si": "1 Si at 2.31 Å, 4 Pd at 2.45 Å and 4 Ho at 3.13 Å"}, "lowest_mixture_of_other_formulas": [{"formula": "HoPd3Si2", "space_group": "C2/m", "share_of_atoms": 0.6, "formation_energy_eV_per_atom": -0.915, "structure_is_from": "Alexandria"}, {"formula": "Ho2Pd3Si5", "space_group": "Ibam", "share_of_atoms": 0.25, "formation_energy_eV_per_atom": -0.817, "structure_is_by_analogy": true}, {"formula": "Ho2PdSi3", "space_group": "P6/mmm", "share_of_atoms": 0.15, "formation_energy_eV_per_atom": -0.954, "structure_is_from": "the Materials Project"}], "energy_above_that_mixture_meV_per_atom": -75}, "measured": ["Measured at an unlisted temperature: a = 4.108 Å and c = 9.864 Å (Slaski and Szytula, Journal of the Less-Common Metals 87, L1, 1982; COD 1539426). The relaxed volume is 0.9% larger. Only the cell is compared, since that entry's coordinates are uncertain.", "The measured magnetic order is antiferromagnetic, in a sine-wave modulated pattern, by neutron diffraction, on a powder, at low temperature (Szytula et al., Journal of Physics: Condensed Matter, 2001). The calculation holds the 4f electrons of Ho in the core, and so leaves out their moments.", "The measured Néel temperature is 5.8 K, by magnetic susceptibility and magnetisation (Szytula et al., Journal of Physics: Condensed Matter, 2001). The calculation holds the 4f electrons of Ho in the core, and so leaves out their moments.", "The measured direction of the moments is along a, from 1.5 to 5 K, by neutron diffraction, on a powder (Szytula et al., Journal of Physics: Condensed Matter, 2001). The calculation holds the 4f electrons of Ho in the core, and so leaves out their moments.", "A real order can be non-collinear, or repeat over a longer distance than any of the few arrangements that are calculated.", "Measured: volume 17.34 Å³/atom (diffraction)."], "structure": {"cell": {"a": 4.118, "c": 9.902}, "sites": [["Ho", "2a", 0, 0, 0], ["Pd", "4d", 0, 0.5, 0.25], ["Si", "4e", 0, 0, 0.3835]], "relaxed_in": "r²SCAN", "before_relaxation": {"source": "a calculated one from the Materials Project", "space_group": "I4/mmm", "cell": {"a": 4.117, "c": 9.93}, "sites": [["Ho", "2a", 0, 0, 0], ["Pd", "4d", 0, 0.5, 0.25], ["Si", "4e", 0, 0, 0.384]]}}, "notes_on_the_results": {"notes": ["The formation energy is relative to hcp Ho (with weak ferromagnetic 5d moments in r²SCAN; another order or stacking of that metal may lie slightly lower), fcc Pd (ferromagnetic in r²SCAN, unlike the real metal; the moments lower it by about 10 meV per atom) and diamond Si.", "Learned potentials relaxed some other structures of this formula and put them higher, and DFT didn't calculate them. The nearest is in space group P4/nmm, and is estimated to lie about 60 meV per atom higher.", "The relaxed crystal is itself among the listed phases, one from the Materials Project, and the Materials Project or the COD lists a sample in its space group.", "Formation energies here have false steps from one lanthanide to the next. The energy above the hull mostly cancels these steps. These calculations overstate the lanthanides' contraction. In our r²SCAN tests against measured cells, insulators' volumes were typically 2% too large with Pr or Nd and 1 to 2% too small with Dy to Tm, against 0.5% too large with Y, La or Lu.", "No lower state came from starting with parallel spins."]}, "run_times": {"relaxation_and_ground_state": ["The learned potential PET-OMat, first guess at the structure, which DFT may not use (5 atoms): 8 s on 4 vCPUs (AMD EPYC).", "Our DFT code, r²SCAN single point, 5 runs (5 atoms): from 5 s (400 k-points, light settings) to 8 s (1,125 k-points) on 4 vCPUs (AMD EPYC), summing to 32 s.", "Our DFT code, r²SCAN relaxation (5 atoms, 512 k-points, 5 steps): 11 s on 4 vCPUs (AMD EPYC).", "Our DFT code, r²SCAN single point with band energies (5 atoms, 512 k-points, bands at 284 k-points): 12 s on 4 vCPUs (AMD EPYC).", "Together these used 4.2 vCPU-minutes."]}}